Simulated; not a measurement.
{"formula": "MnC4N6", "space_group": "P4_2/mnm", "property": "infrared spectrum", "method": {"name": "r²SCAN, from the harmonic vibrations at Γ and the Born charges, with those charges from Berry phases, and with the electronic permittivity in HSE06", "program": "dft", "known_error": "In our tests of r²SCAN on 200 measured infrared and Raman lines of 41 crystals, half of the frequencies were within 1.6% and nine in ten within 7%, soft ones worst, but no intensity was compared with a measurement; none of those tests was on a magnet."}, "notes": ["In our tests HSE06's electronic permittivity was 5% below the measured one in MnO, and 7 to 25% below PBEsol+U's in four oxides.", "By symmetry, the optical modes are 5A1g + 3B1g + 5B2g + 7Eg, seen in Raman spectra alone; 5A2u + 9Eu, seen in infrared spectra alone; and 2A1u + 3A2g + 6B1u + 2B2u, seen in neither.", "Only a few kinds of bond are examined in naming a mode's motion, so it may also stretch others.", "The lines are at their harmonic, transverse frequencies. Stability away from Γ wasn't calculated. Intensities are areas, averaged over directions and for a mole of the formula as it's written. A relative one has the largest as 100, and is null where symmetry forbids the line. Brackets give the direction of the field that is absorbed. Only the main shares of the kinetic energy are given.", "The remaining notes are on the crystal's structure and ground state.", "r²SCAN can choose the wrong magnetic order, or give one to a crystal that really has none."], "caution": "Some of these results are doubtful; see the notes after them.", "values": {"infrared_active_lines": 14, "strongest_line_cm-1": 2246, "its_intensity_km_per_mol": 5489, "total_intensity_km_per_mol": 7750, "highest_polar_longitudinal_frequency_cm-1": 2342, "lines": [{"frequency_cm-1": 22, "symmetry": "B1g", "relative_intensity": null, "raman_active": true, "kinetic_energy": "N 62%, C 38%", "motion": "shifts C₂N₃ groups"}, {"frequency_cm-1": 45, "symmetry": "Eg", "relative_intensity": null, "raman_active": true, "kinetic_energy": "N 75%, C 25%"}, {"frequency_cm-1": 86, "symmetry": "B2u", "relative_intensity": null, "raman_active": false, "kinetic_energy": "N 81%, C 19%", "motion": "turns C₂N₃ groups"}, {"frequency_cm-1": 87, "symmetry": "B1u", "relative_intensity": null, "raman_active": false, "kinetic_energy": "N 51%, C 28%, Mn 20%", "motion": "shifts C₂N₃ groups"}, {"frequency_cm-1": 88, "symmetry": "A1u", "relative_intensity": null, "raman_active": false, "kinetic_energy": "N 83%, C 17%", "motion": "turns C₂N₃ groups"}, {"frequency_cm-1": 102, "symmetry": "Eu (⊥ c)", "relative_intensity": 0, "raman_active": false, "kinetic_energy": "N 54%, C 30%, Mn 16%", "motion": "shifts C₂N₃ groups"}, {"frequency_cm-1": 108, "symmetry": "A2g", "relative_intensity": null, "raman_active": false, "kinetic_energy": "N 91%", "motion": "turns C₂N₃ groups"}, {"frequency_cm-1": 113, "symmetry": "A2g", "relative_intensity": null, "raman_active": false, "kinetic_energy": "N 68%, C 32%", "motion": "shifts C₂N₃ groups"}, {"frequency_cm-1": 114, "symmetry": "Eg", "relative_intensity": null, "raman_active": true, "kinetic_energy": "N 81%, C 19%", "motion": "turns C₂N₃ groups"}, {"frequency_cm-1": 132, "symmetry": "Eu (⊥ c)", "relative_intensity": 0, "raman_active": false, "kinetic_energy": "N 56%, Mn 43%"}, {"frequency_cm-1": 161, "symmetry": "A2u (∥ c)", "relative_intensity": 2, "raman_active": false, "kinetic_energy": "N 51%, Mn 34%"}, {"frequency_cm-1": 161, "symmetry": "Eu (⊥ c)", "relative_intensity": 4, "raman_active": false, "kinetic_energy": "N 57%, Mn 42%"}, {"frequency_cm-1": 176, "symmetry": "B1g", "relative_intensity": null, "raman_active": true, "kinetic_energy": "N 100%", "motion": "turns C₂N₃ groups"}, {"frequency_cm-1": 177, "symmetry": "B1u", "relative_intensity": null, "raman_active": false, "kinetic_energy": "Mn 56%, N 39%"}, {"frequency_cm-1": 188, "symmetry": "A1g", "relative_intensity": null, "raman_active": true, "kinetic_energy": "N 55%, C 45%", "motion": "shifts C₂N₃ groups"}, {"frequency_cm-1": 198, "symmetry": "Eg", "relative_intensity": null, "raman_active": true, "kinetic_energy": "N 73%, C 27%"}, {"frequency_cm-1": 230, "symmetry": "Eu (⊥ c)", "relative_intensity": 0, "raman_active": false, "kinetic_energy": "Mn 52%, N 46%"}, {"frequency_cm-1": 239, "symmetry": "B2g", "relative_intensity": null, "raman_active": true, "kinetic_energy": "N 63%, C 37%", "motion": "shifts C₂N₃ groups"}, {"frequency_cm-1": 239, "symmetry": "Eu (⊥ c)", "relative_intensity": 1, "raman_active": false, "kinetic_energy": "N 54%, C 28%, Mn 18%", "motion": "stretches Mn–N"}, {"frequency_cm-1": 252, "symmetry": "A1g", "relative_intensity": null, "raman_active": true, "kinetic_energy": "N 97%", "motion": "bends C₂N₃ groups"}, {"frequency_cm-1": 260, "symmetry": "B2g", "relative_intensity": null, "raman_active": true, "kinetic_energy": "N 86%", "motion": "bends C₂N₃ groups"}, {"frequency_cm-1": 290, "symmetry": "A2u (∥ c)", "relative_intensity": 4, "raman_active": false, "kinetic_energy": "N 50%, Mn 36%", "motion": "stretches Mn–N"}, {"frequency_cm-1": 300, "symmetry": "B1u", "relative_intensity": null, "raman_active": false, "kinetic_energy": "N 57%, Mn 24%, C 19%", "motion": "stretches Mn–N"}, {"frequency_cm-1": 506, "symmetry": "Eg", "relative_intensity": null, "raman_active": true, "kinetic_energy": "C 82%, N 18%", "motion": "bends C₂N₃ groups"}, {"frequency_cm-1": 509, "symmetry": "B1u", "relative_intensity": null, "raman_active": false, "kinetic_energy": "C 81%, N 19%", "motion": "bends C₂N₃ groups"}, {"frequency_cm-1": 513, "symmetry": "A2u (∥ c)", "relative_intensity": 1, "raman_active": false, "kinetic_energy": "C 79%, N 21%", "motion": "bends C₂N₃ groups"}, {"frequency_cm-1": 522, "symmetry": "A1u", "relative_intensity": null, "raman_active": false, "kinetic_energy": "C 83%, N 17%", "motion": "bends C₂N₃ groups"}, {"frequency_cm-1": 525, "symmetry": "B1g", "relative_intensity": null, "raman_active": true, "kinetic_energy": "C 62%, N 38%", "motion": "bends C₂N₃ groups"}, {"frequency_cm-1": 526, "symmetry": "Eu (⊥ c)", "relative_intensity": 2, "raman_active": false, "kinetic_energy": "C 60%, N 40%", "motion": "bends C₂N₃ groups"}, {"frequency_cm-1": 527, "symmetry": "Eg", "relative_intensity": null, "raman_active": true, "kinetic_energy": "C 81%, N 19%", "motion": "bends C₂N₃ groups"}, {"frequency_cm-1": 531, "symmetry": "B2u", "relative_intensity": null, "raman_active": false, "kinetic_energy": "C 81%, N 19%", "motion": "bends C₂N₃ groups"}, {"frequency_cm-1": 532, "symmetry": "A2g", "relative_intensity": null, "raman_active": false, "kinetic_energy": "C 59%, N 41%", "motion": "bends C₂N₃ groups"}, {"frequency_cm-1": 681, "symmetry": "Eu (⊥ c)", "relative_intensity": 1, "raman_active": false, "kinetic_energy": "C 69%, N 31%", "motion": "bends C₂N₃ groups"}, {"frequency_cm-1": 684, "symmetry": "A1g", "relative_intensity": null, "raman_active": true, "kinetic_energy": "C 69%, N 31%", "motion": "bends C₂N₃ groups"}, {"frequency_cm-1": 687, "symmetry": "B2g", "relative_intensity": null, "raman_active": true, "kinetic_energy": "C 67%, N 33%", "motion": "bends C₂N₃ groups"}, {"frequency_cm-1": 979, "symmetry": "B2g", "relative_intensity": null, "raman_active": true, "kinetic_energy": "N 84%, C 16%", "motion": "stretches C–N symmetrically"}, {"frequency_cm-1": 980, "symmetry": "Eu (⊥ c)", "relative_intensity": 1, "raman_active": false, "kinetic_energy": "N 83%, C 17%", "motion": "stretches C–N symmetrically"}, {"frequency_cm-1": 986, "symmetry": "A1g", "relative_intensity": null, "raman_active": true, "kinetic_energy": "N 83%, C 17%", "motion": "stretches C–N symmetrically"}, {"frequency_cm-1": 1385, "symmetry": "A2u (∥ c)", "relative_intensity": 9, "raman_active": false, "kinetic_energy": "N 98%", "motion": "stretches C–N antisymmetrically"}, {"frequency_cm-1": 1385, "symmetry": "Eg", "relative_intensity": null, "raman_active": true, "kinetic_energy": "N 98%", "motion": "stretches C–N antisymmetrically"}, {"frequency_cm-1": 1390, "symmetry": "B1u", "relative_intensity": null, "raman_active": false, "kinetic_energy": "N 98%", "motion": "stretches C–N antisymmetrically"}, {"frequency_cm-1": 2243, "symmetry": "Eg", "relative_intensity": null, "raman_active": true, "kinetic_energy": "C 64%, N 36%", "motion": "stretches C–N"}, {"frequency_cm-1": 2246, "symmetry": "A2u (∥ c)", "relative_intensity": 100, "raman_active": false, "kinetic_energy": "C 64%, N 36%", "motion": "stretches C–N"}, {"frequency_cm-1": 2283, "symmetry": "B1u", "relative_intensity": null, "raman_active": false, "kinetic_energy": "C 65%, N 35%", "motion": "stretches C–N"}, {"frequency_cm-1": 2305, "symmetry": "A1g", "relative_intensity": null, "raman_active": true, "kinetic_energy": "C 66%, N 34%", "motion": "stretches C–N"}, {"frequency_cm-1": 2305, "symmetry": "Eu (⊥ c)", "relative_intensity": 15, "raman_active": false, "kinetic_energy": "C 66%, N 34%", "motion": "stretches C–N"}, {"frequency_cm-1": 2327, "symmetry": "B2g", "relative_intensity": null, "raman_active": true, "kinetic_energy": "C 66%, N 34%", "motion": "stretches C–N"}]}, "structure": {"cell": {"a": 6.953, "c": 7.541}, "sites": [["Mn", "2a", 0, 0, 0], ["C", "8j", 0.302, 0.302, 0.1504], ["N", "4f", 0.2372, 0.2372, 0], ["N", "8j", 0.3494, 0.3494, 0.2918]], "relaxed_in": "r²SCAN", "starting_structure": "a calculated one from the Materials Cloud three-dimensional crystals database, as copied in the data set Massive Atomic Diversity"}, "ground_state": {"method": "r²SCAN", "program": "dft", "energy_above_hull_meV_per_atom": 301, "magnetic_order": "antiferromagnetic"}, "notes_on_the_results": {"notes": ["The Born charges, as means over directions and each element's atoms, are 2.73 for Mn, 1.28 for C and −1.31 for N. A line's dipole needn't follow from the mean Born charges, since their principal values run from 0.15 to 3.39 for C and from −3.46 to −0.23 for N.", "The lowest vibration at Γ, at 22 cm⁻¹, is too near zero to tell whether the crystal would distort.", "The remaining notes are on the crystal's structure and ground state.", "Without a U, the gap in r²SCAN of a compound with moments on an open d shell can be several times too narrow."]}, "run_times": {"this_property": ["r²SCAN finite-difference Γ-point phonons with their ground state (22 atoms, 48 k-points, spin-polarised): 5.0 min on 16 vCPUs (Intel Xeon).", "r²SCAN single point with Berry-phase polarisation, 14 runs (22 atoms, 100 k-points, spin-polarised): 15 to 46 s each on 16 vCPUs (Intel Xeon), summing to 6.5 min.", "HSE06 single point (22 atoms, 3×3×3 k-mesh, spin-polarised): 51 s on 16 vCPUs (Intel Xeon).", "HSE06 DFPT permittivity and Born charges with their ground state (22 atoms, 3×3×3 k-mesh, further k-points of its own for the field's response, spin-polarised): 4.2 min on 32 vCPUs (Intel Xeon).", "Together these used 5.5 vCPU-hours."]}}